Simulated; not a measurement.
{"formula": "Cr(SO4)2", "space_group": "C2/m", "property": "orbital make-up of the electronic states", "method": {"name": "r²SCAN+U+rVV10 (U = 1 eV on Cr), with Löwdin's projections of the states", "program": "our DFT code", "known_error": "In our tests on eleven compounds of Cr to Ni, VASP's U, which acts on other orbitals than our DFT code's, gave the d states 1 to 9 points more of the valence edge, in one made the lowest empty state another band's, and moved the d states' centre up by up to 0.4 eV and the anion's p down by up to 0.6 in the five where those were compared, while another choice of orbitals often changes a share by 10 to 60% of itself."}, "notes": ["Our DFT code projects the states on free atoms' orbitals, made orthogonal by Löwdin's method, and our own script averages over energy, so counts and shares are approximate.", "A shell's centre is the mean energy of the middle 80% of its filled states, over all its element's atoms, and its marks are the means around their 10% and 90% points. Its count includes its share of the bonds, so a formally empty shell has one too.", "What a shell has below the lowest energy that is counted, as in the 2s bands of N, O and F, is left out, so its count can be short.", "Energies are from the Fermi level, and states are counted down to −12 eV. A shell may have gaps between its marks, so its centre is a mean and needn't be a level. Weight in a distant band can pull a mark far out, and the centre too.", "The U lowers the filled states of the shell that it acts on and raises the empty ones, so these figures depend on its size.", "Densities of states are of both spins, and are converged to about 5%, except beside narrow peaks and in dips. Those at the Fermi level are averaged over about 0.1 eV, so beside a steep edge they take in its tail.", "The rest of the states lies in shells that aren't named, such as most elements' outer s, or in no orbital, as between the atoms. Most metals' empty p shells aren't projected on, so their neighbours' counts and shares take in part of that weight.", "The remaining notes are on the crystal's structure and ground state.", "r²SCAN+U+rVV10 can choose the wrong magnetic order, or give one to a crystal that really has none."], "caution": "The crystal's structure or ground state is in some doubt; see the notes after the results.", "values": {"filled_shells": {"Cr 3d": {"electrons_per_atom": 4.0, "centre_eV": -2.98, "lower_mark_eV": -7.0, "upper_mark_eV": -0.8}, "S 3p": {"electrons_per_atom": 1.2, "centre_eV": -6.52, "lower_mark_eV": -7.6, "upper_mark_eV": -3.2}, "O 2p": {"electrons_per_atom": 4.7, "centre_eV": -3.4, "lower_mark_eV": -7.4, "upper_mark_eV": -0.9}}, "states_at_the_fermi_level_per_eV_per_atom": 0.2, "mean_states_per_eV_per_atom_in_ranges_from_the_fermi_level": {"−1.5 to 0 eV": 0.62, "−0.3 to 0 eV": 0.16, "0 to 0.3 eV": 0.23, "0 to 1.5 eV": 0.061}, "shares_at_the_fermi_level_percent": {"O 2p": 60, "Cr 3d": 37, "the rest": 3}, "states_at_the_fermi_level_per_eV_per_atom_of_its_element": {"Cr 3d": 0.81, "S 3p": 0.005, "O 2p": 0.16}}, "structure": {"cell": {"a": 9.007, "b": 6.751, "c": 4.52, "beta": 98.8}, "sites": [["Cr", "2a", 0, 0, 0], ["S", "4i", 0.2009, 0, 0.6551], ["O", "4i", 0.1643, 0, 0.3218], ["O", "4i", 0.3586, 0, 0.7458], ["O", "8j", 0.1178, 0.171, 0.7761]], "relaxed_in": "r²SCAN+U+rVV10 (U = 1 eV on Cr)", "starting_structure": "a calculated one from the Alexandria database"}, "ground_state": {"method": "r²SCAN+U+rVV10", "program": "our DFT code", "energy_above_hull_meV_per_atom": 120, "magnetic_order": "ferromagnetic", "kind_of_order_is_decided_in_this_method": false}, "notes_on_the_results": {"notes": ["Within 1.5 eV of the Fermi level the density of states, per eV and atom and averaged over about 0.1 eV, is highest (1.11) at −0.85 eV. It stays above half of that from −1.58 to −0.63 eV, which reaches beyond those 1.5 eV. Within 1.5 eV of the Fermi level it is lowest (0.000) at the upper end of that range.", "The remaining notes are on the crystal's structure and ground state.", "The crystal's relaxation moved far from the starting structure.", "The magnetic order is undecided, since the lowest states are too close to rank with confidence.", "The electrons with a U may settle in several states, and this is the lowest that a search found in this cell.", "The crystal comes out as a metal with its U, which suits insulators: a U favours moments, and an order of charges or orbitals that would open a gap can be missed."]}, "run_times": {"this_property": ["Our DFT code, r²SCAN+U+rVV10 single point with density of states (11 atoms, 392 k-points, 2,160-point k-mesh for the density of states, spin-polarised): 52 s on 16 vCPUs (AMD EPYC)."]}}